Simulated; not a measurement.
{"formula": "CaLaMnSnO6", "space_group": "P1", "property": "infrared spectrum", "method": {"name": "r²SCAN+U (U = 1.7 eV on Mn), from the harmonic vibrations at Γ and the Born charges, with those charges from Berry phases, and with the electronic permittivity in HSE06", "program": "dft", "known_error": "In our tests of r²SCAN on 200 measured infrared and Raman lines of 41 crystals, half of the frequencies were within 1.6% and nine in ten within 7%, soft ones worst, but no intensity was compared with a measurement; none of those tests was on a magnet."}, "notes": ["In our tests HSE06's electronic permittivity was 5% below the measured one in MnO, and 7 to 25% below PBEsol+U's in four oxides.", "By symmetry, the optical modes are 57A, seen in both Raman and infrared spectra.", "Only a few kinds of bond are examined in naming a mode's motion, so it may also stretch others.", "The lines are at their harmonic, transverse frequencies. Stability away from Γ wasn't calculated. Intensities are areas, averaged over directions and for a mole of the formula as it's written. A relative one has the largest as 100. Only the main shares of the kinetic energy are given.", "The values leave out spin–orbit coupling.", "The remaining notes are on the crystal's structure and ground state.", "In our tests on oxides, the gap in r²SCAN with a U missed measured ones by 0.5 eV on average, and was about as often too wide as too narrow.", "r²SCAN+U can choose the wrong magnetic order, or give one to a crystal that really has none.", "With a U, an order of the d orbitals can distort a crystal far more than it really does."], "caution": "Some of these results are doubtful; see the notes after them.", "structure": {"cell": {"a": 5.617, "b": 5.745, "c": 7.746, "alpha": 89.4, "beta": 89.52, "gamma": 86.14}, "sites": [["Ca", "1a", 0, 0, 0], ["Ca", "1a", 0.4891, 0.6028, 0.4982], ["La", "1a", 0.0069, 0.0951, 0.5012], ["La", "1a", 0.5189, 0.509, 0.0011], ["Mn", "1a", 0.0059, 0.5537, 0.2522], ["Mn", "1a", 0.5034, 0.0508, 0.7513], ["Sn", "1a", 0.0071, 0.5519, 0.7503], ["Sn", "1a", 0.5038, 0.0496, 0.2492], ["O", "1a", 0.0918, 0.5827, 0.0099], ["O", "1a", 0.2028, 0.8294, 0.7036], ["O", "1a", 0.2211, 0.8563, 0.2945], ["O", "1a", 0.2945, 0.3574, 0.2977], ["O", "1a", 0.314, 0.3401, 0.6999], ["O", "1a", 0.409, 0.0797, 0.9912], ["O", "1a", 0.589, 0.0175, 0.5094], ["O", "1a", 0.7061, 0.7706, 0.8011], ["O", "1a", 0.7149, 0.7445, 0.2088], ["O", "1a", 0.7893, 0.2393, 0.2022], ["O", "1a", 0.8164, 0.2696, 0.8008], ["O", "1a", 0.9098, 0.5251, 0.4929]], "relaxed_in": "r²SCAN+U (U = 1.7 eV on Mn)", "starting_structure": "a calculated one from the Alexandria database"}, "values": {"infrared_active_lines": 57, "strongest_line_cm-1": 591, "its_intensity_km_per_mol": 761, "total_intensity_km_per_mol": 8808, "highest_polar_longitudinal_frequency_cm-1": 718, "lines": [{"frequency_cm-1": 90, "symmetry": "A", "relative_intensity": 4, "raman_active": true, "kinetic_energy": "La 59%, Sn 22%"}, {"frequency_cm-1": 94, "symmetry": "A", "relative_intensity": 1, "raman_active": true, "kinetic_energy": "La 73%"}, {"frequency_cm-1": 103, "symmetry": "A", "relative_intensity": 1, "raman_active": true, "kinetic_energy": "La 67%"}, {"frequency_cm-1": 128, "symmetry": "A", "relative_intensity": 1, "raman_active": true, "kinetic_energy": "O 49%, Ca 23%, La 18%"}, {"frequency_cm-1": 133, "symmetry": "A", "relative_intensity": 14, "raman_active": true, "kinetic_energy": "O 35%, La 21%, Ca 21%"}, {"frequency_cm-1": 145, "symmetry": "A", "relative_intensity": 5, "raman_active": true, "kinetic_energy": "La 35%, Sn 29%, O 15%"}, {"frequency_cm-1": 149, "symmetry": "A", "relative_intensity": 22, "raman_active": true, "kinetic_energy": "La 40%, O 24%, Sn 24%"}, {"frequency_cm-1": 156, "symmetry": "A", "relative_intensity": 28, "raman_active": true, "kinetic_energy": "Ca 31%, La 29%, O 21%"}, {"frequency_cm-1": 159, "symmetry": "A", "relative_intensity": 10, "raman_active": true, "kinetic_energy": "La 40%, Mn 20%, Ca 17%"}, {"frequency_cm-1": 160, "symmetry": "A", "relative_intensity": 5, "raman_active": true, "kinetic_energy": "O 32%, Mn 22%, Sn 17%"}, {"frequency_cm-1": 163, "symmetry": "A", "relative_intensity": 17, "raman_active": true, "kinetic_energy": "Ca 32%, O 24%, La 21%"}, {"frequency_cm-1": 168, "symmetry": "A", "relative_intensity": 13, "raman_active": true, "kinetic_energy": "Ca 30%, Sn 27%, O 23%"}, {"frequency_cm-1": 174, "symmetry": "A", "relative_intensity": 12, "raman_active": true, "kinetic_energy": "Sn 45%, O 22%"}, {"frequency_cm-1": 185, "symmetry": "A", "relative_intensity": 2, "raman_active": true, "kinetic_energy": "O 46%, Ca 31%"}, {"frequency_cm-1": 195, "symmetry": "A", "relative_intensity": 7, "raman_active": true, "kinetic_energy": "Ca 55%, O 30%"}, {"frequency_cm-1": 205, "symmetry": "A", "relative_intensity": 4, "raman_active": true, "kinetic_energy": "O 66%, Ca 26%"}, {"frequency_cm-1": 214, "symmetry": "A", "relative_intensity": 9, "raman_active": true, "kinetic_energy": "Ca 52%, O 35%"}, {"frequency_cm-1": 222, "symmetry": "A", "relative_intensity": 25, "raman_active": true, "kinetic_energy": "Mn 42%, O 31%, Sn 18%"}, {"frequency_cm-1": 231, "symmetry": "A", "relative_intensity": 7, "raman_active": true, "kinetic_energy": "O 43%, Ca 38%"}, {"frequency_cm-1": 240, "symmetry": "A", "relative_intensity": 5, "raman_active": true, "kinetic_energy": "O 56%, Mn 24%"}, {"frequency_cm-1": 246, "symmetry": "A", "relative_intensity": 10, "raman_active": true, "kinetic_energy": "O 40%, Mn 37%"}, {"frequency_cm-1": 251, "symmetry": "A", "relative_intensity": 29, "raman_active": true, "kinetic_energy": "O 43%, Sn 18%, Ca 18%"}, {"frequency_cm-1": 258, "symmetry": "A", "relative_intensity": 10, "raman_active": true, "kinetic_energy": "O 57%, Sn 22%, Mn 16%"}, {"frequency_cm-1": 269, "symmetry": "A", "relative_intensity": 81, "raman_active": true, "kinetic_energy": "O 49%, Sn 38%"}, {"frequency_cm-1": 272, "symmetry": "A", "relative_intensity": 36, "raman_active": true, "kinetic_energy": "O 68%"}, {"frequency_cm-1": 274, "symmetry": "A", "relative_intensity": 57, "raman_active": true, "kinetic_energy": "O 69%"}, {"frequency_cm-1": 289, "symmetry": "A", "relative_intensity": 15, "raman_active": true, "kinetic_energy": "O 82%"}, {"frequency_cm-1": 295, "symmetry": "A", "relative_intensity": 4, "raman_active": true, "kinetic_energy": "O 45%, Mn 17%, Sn 16%"}, {"frequency_cm-1": 301, "symmetry": "A", "relative_intensity": 26, "raman_active": true, "kinetic_energy": "O 60%, Mn 21%"}, {"frequency_cm-1": 310, "symmetry": "A", "relative_intensity": 13, "raman_active": true, "kinetic_energy": "O 65%, Mn 20%"}, {"frequency_cm-1": 313, "symmetry": "A", "relative_intensity": 73, "raman_active": true, "kinetic_energy": "O 64%, Mn 22%"}, {"frequency_cm-1": 320, "symmetry": "A", "relative_intensity": 8, "raman_active": true, "kinetic_energy": "O 76%"}, {"frequency_cm-1": 328, "symmetry": "A", "relative_intensity": 37, "raman_active": true, "kinetic_energy": "O 83%"}, {"frequency_cm-1": 330, "symmetry": "A", "relative_intensity": 7, "raman_active": true, "kinetic_energy": "O 88%"}, {"frequency_cm-1": 345, "symmetry": "A", "relative_intensity": 4, "raman_active": true, "kinetic_energy": "O 93%"}, {"frequency_cm-1": 357, "symmetry": "A", "relative_intensity": 37, "raman_active": true, "kinetic_energy": "O 67%, Mn 23%"}, {"frequency_cm-1": 384, "symmetry": "A", "relative_intensity": 59, "raman_active": true, "kinetic_energy": "O 60%, Mn 32%"}, {"frequency_cm-1": 390, "symmetry": "A", "relative_intensity": 97, "raman_active": true, "kinetic_energy": "O 58%, Mn 32%"}, {"frequency_cm-1": 398, "symmetry": "A", "relative_intensity": 4, "raman_active": true, "kinetic_energy": "O 96%"}, {"frequency_cm-1": 407, "symmetry": "A", "relative_intensity": 8, "raman_active": true, "kinetic_energy": "O 99%"}, {"frequency_cm-1": 421, "symmetry": "A", "relative_intensity": 8, "raman_active": true, "kinetic_energy": "O 89%"}, {"frequency_cm-1": 426, "symmetry": "A", "relative_intensity": 18, "raman_active": true, "kinetic_energy": "O 77%, Mn 16%"}, {"frequency_cm-1": 433, "symmetry": "A", "relative_intensity": 1, "raman_active": true, "kinetic_energy": "O 95%"}, {"frequency_cm-1": 448, "symmetry": "A", "relative_intensity": 2, "raman_active": true, "kinetic_energy": "O 93%"}, {"frequency_cm-1": 464, "symmetry": "A", "relative_intensity": 0, "raman_active": true, "kinetic_energy": "O 98%", "motion": "stretches Sn–O"}, {"frequency_cm-1": 474, "symmetry": "A", "relative_intensity": 0, "raman_active": true, "kinetic_energy": "O 99%", "motion": "stretches Sn–O and Mn–O"}, {"frequency_cm-1": 485, "symmetry": "A", "relative_intensity": 4, "raman_active": true, "kinetic_energy": "O 94%", "motion": "stretches Sn–O and Mn–O"}, {"frequency_cm-1": 499, "symmetry": "A", "relative_intensity": 7, "raman_active": true, "kinetic_energy": "O 93%"}, {"frequency_cm-1": 559, "symmetry": "A", "relative_intensity": 5, "raman_active": true, "kinetic_energy": "O 89%", "motion": "stretches Sn–O and Mn–O"}, {"frequency_cm-1": 568, "symmetry": "A", "relative_intensity": 76, "raman_active": true, "kinetic_energy": "O 91%", "motion": "stretches Sn–O"}, {"frequency_cm-1": 578, "symmetry": "A", "relative_intensity": 2, "raman_active": true, "kinetic_energy": "O 90%", "motion": "stretches Mn–O and Sn–O"}, {"frequency_cm-1": 588, "symmetry": "A", "relative_intensity": 69, "raman_active": true, "kinetic_energy": "O 91%", "motion": "stretches Sn–O and Mn–O"}, {"frequency_cm-1": 591, "symmetry": "A", "relative_intensity": 100, "raman_active": true, "kinetic_energy": "O 92%", "motion": "stretches Mn–O and Sn–O"}, {"frequency_cm-1": 594, "symmetry": "A", "relative_intensity": 53, "raman_active": true, "kinetic_energy": "O 90%", "motion": "stretches Mn–O and Sn–O"}, {"frequency_cm-1": 655, "symmetry": "A", "relative_intensity": 0, "raman_active": true, "kinetic_energy": "O 98%", "motion": "stretches Sn–O and Mn–O"}, {"frequency_cm-1": 661, "symmetry": "A", "relative_intensity": 2, "raman_active": true, "kinetic_energy": "O 100%", "motion": "stretches Sn–O and Mn–O"}, {"frequency_cm-1": 695, "symmetry": "A", "relative_intensity": 0, "raman_active": true, "kinetic_energy": "O 100%", "motion": "stretches Sn–O and Mn–O"}]}, "ground_state": {"method": "r²SCAN+U", "program": "dft", "energy_above_hull_meV_per_atom": 40, "magnetic_order": "ferromagnetic", "kind_of_order_is_decided_in_this_method": false}, "notes_on_the_results": {"notes": ["The second strongest line, at 390 cm⁻¹, is 97% as strong as the strongest, so a small error could make them change places.", "The Born charges, as means over directions and each element's atoms, are 2.46 for Ca, 4.23 for La, 3.36 for Mn, 4.43 for Sn and −2.41 for O. A line's dipole needn't follow from the mean Born charges, since their principal values run from −3.56 to −1.47 for O.", "The remaining notes are on the crystal's structure and ground state.", "The crystal's relaxation began in space group Pc with 20 atoms in the primitive cell, and didn't keep that symmetry.", "The magnetic order is undecided, since an order that lay near or below parallel spins in rougher runs has no final run on this structure.", "The gap depends on the magnetic order: on the k-points of the final runs in r²SCAN+U, an order with opposed spins at +1.9 meV per Mn has a gap about 0.6 eV wider than the given order's."]}, "run_times": {"this_property": ["r²SCAN+U finite-difference Γ-point phonons with their ground state (20 atoms, 96 k-points, spin-polarised): 21 min on 16 vCPUs (AMD EPYC).", "r²SCAN+U single point with Berry-phase polarisation, 121 runs (20 atoms, 245 k-points, spin-polarised): 42 s to 3.1 min each on 16 vCPUs, summing to 2.8 h.", "HSE06 single point (20 atoms, 36 k-points, spin-polarised): 7.4 min on 16 vCPUs (AMD EPYC).", "HSE06 DFPT permittivity and Born charges with their ground state (20 atoms, 36 k-points, further k-points of its own for the field's response, spin-polarised): 8.8 min on 32 vCPUs (AMD EPYC).", "Together these used 57 vCPU-hours."]}}